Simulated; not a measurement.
{"formula": "Nb2OF8", "space_group": "P2/c", "property": "band gap under pressure", "method": {"name": "r²SCAN+rVV10, from cells of slightly less and more volume with the shape and atoms relaxed, at 0 K", "program": "dft", "known_error": "In our tests of r²SCAN on nine mostly stiff crystals without moments, the gap's dE/d ln V was on average 1.0 eV from the measured one and its dE/dP 7 meV per GPa, though a soft crystal's error per GPa can be many times that."}, "notes": ["Its molecules, chains or layers are only weakly bound to one another, so the modulus, and any slope per GPa, is rough.", "The remaining notes are on the crystal's structure and ground state.", "In a wide-gap oxide of Ti, V, Nb, Ta, Mo or W, the gap in r²SCAN+rVV10 is typically 0 to 15% below the measured edge of absorption, by our tests."], "caution": "Some of these results are doubtful; see the notes after them.", "values": {"gap_slope_with_pressure_meV_per_GPa": 32.4, "gap_slope_with_log_volume_eV": -0.45, "least_direct_gap_slope_with_log_volume_eV": -0.23, "hydrostatic_bulk_modulus_GPa": 13.8}, "structure": {"cell": {"a": 8.514, "b": 4.965, "c": 15.336, "beta": 105.94}, "sites": [["Nb", "4g", 0.036, 0.0937, 0.1538], ["Nb", "4g", 0.422, 0.2376, 0.6197], ["O", "4g", 0.2048, 0.06, 0.6277], ["F", "2e", 0, 0.8149, 0.25], ["F", "2f", 0.5, 0.9249, 0.25], ["F", "4g", 0.0197, 0.4261, 0.0987], ["F", "4g", 0.1374, 0.069, 0.9286], ["F", "4g", 0.1485, 0.2335, 0.2775], ["F", "4g", 0.3273, 0.3804, 0.5074], ["F", "4g", 0.3518, 0.5175, 0.682], ["F", "4g", 0.3656, 0.3508, 0.8595], ["F", "4g", 0.4642, 0.105, 0.081]], "relaxed_in": "r²SCAN+rVV10", "starting_structure": "a calculated one from the Materials Project"}, "ground_state": {"method": "r²SCAN+rVV10", "program": "dft", "energy_above_hull_meV_per_atom": 42, "band_gap_eV": 5.13, "magnetic_order": "none"}, "notes_on_the_results": {"notes": ["With 2% less and more volume (steps of 0.02 in ln V), and the shape and atoms relaxed, the pressure changes by +0.32 and −0.23 GPa, which is a bulk modulus of 13.8 GPa. Each 1% of volume changes a by 0.67%, b by 0.29% and c by −0.08%, and the angles too.", "The r²SCAN+rVV10 gap changes by +9 meV when squeezed and by −8 meV when stretched, so dE/d ln V is −0.45 eV and dE/dP is 32.4 meV per GPa.", "The least direct gap changes by +6 meV when squeezed and by −3 meV when stretched, so its dE/d ln V is −0.23 eV and its dE/dP is 16.4 meV per GPa. The two sides differ, so that slope is rough.", "A slope of under 1 eV in the volume is within the method's error, so even its sign is unsure.", "The remaining notes are on the crystal's structure and ground state.", "The crystal's relaxation moved far from the starting structure."]}, "run_times": {"this_property": ["r²SCAN+rVV10 relaxation in a fixed cell, 9 runs (44 atoms, 64 k-points): from 43 s (1 step) to 1.9 min (7 steps) on 16 vCPUs (Intel Xeon), summing to 13 min.", "r²SCAN+rVV10 single point with band energies, 3 runs (44 atoms, 18 k-points): from 28 s to 37 s (both of those: bands at 32 k-points) on 16 vCPUs (Intel Xeon), summing to 1.7 min.", "Together these used 3.8 vCPU-hours."]}}